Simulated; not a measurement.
{"formula": "C17H16N2O5", "space_group": "Cc", "property": "refractive index and optical absorption", "method": {"name": "r²SCAN+rVV10 by independent particles, moved to HSE06's gap, without excitons, local fields, phonons or spin–orbit coupling", "program": "dft", "known_error": "In our tests on three crystals of molecules or rare-gas atoms the refractive index was 6 to 9% too high, partly because their relaxed cells are denser than the measured ones."}, "notes": ["Local fields, which are strong in a molecule or a molecular ion, would lower the index most along its bonds, and can halve the birefringence, though they hardly changed a carbonate's.", "The onsets rest on HSE06's gap, which is too narrow in such crystals, and leave out excitons, which lower a real edge and so take back much of that error, or reverse it. In our two tests, that gap lay 0.3 and 0.4 eV above the measured edge of absorption.", "Coordinates of k are in the reciprocal axes of the conventional cell."], "caution": "Some of these results are doubtful; see the notes after them.", "structure": {"cell": {"a": 17.337, "b": 11.55, "c": 7.499, "beta": 94.56}, "sites": [["C", "4a", 0, 0.0112, 0], ["C", "4a", 0.0005, 0.1169, 0.4758], ["C", "4a", 0.104, 0.3543, 0.1902], ["C", "4a", 0.1104, 0.472, 0.2267], ["C", "4a", 0.1664, 0.2837, 0.2417], ["C", "4a", 0.1764, 0.5206, 0.314], ["C", "4a", 0.1906, 0.1318, 0.8309], ["C", "4a", 0.2226, 0.1996, 0.7035], ["C", "4a", 0.234, 0.3306, 0.3262], ["C", "4a", 0.2384, 0.4492, 0.3624], ["C", "4a", 0.2376, 0.067, 0.9523], ["C", "4a", 0.302, 0.2535, 0.3783], ["C", "4a", 0.3031, 0.2048, 0.6969], ["C", "4a", 0.3174, 0.0718, 0.9447], ["C", "4a", 0.3507, 0.1407, 0.8193], ["C", "4a", 0.3726, 0.277, 0.2708], ["C", "4a", 0.4352, 0.3143, 0.4115], ["H", "4a", 0.0371, 0.1353, 0.3671], ["H", "4a", 0.026, 0.1591, 0.596], ["H", "4a", 0.0511, 0.3197, 0.1247], ["H", "4a", 0.1284, 0.1294, 0.8359], ["H", "4a", 0.1623, 0.1914, 0.2162], ["H", "4a", 0.1787, 0.3874, 0.8409], ["H", "4a", 0.185, 0.2492, 0.6098], ["H", "4a", 0.2122, 0.0137, 0.0512], ["H", "4a", 0.2908, 0.4846, 0.4296], ["H", "4a", 0.2843, 0.1628, 0.3636], ["H", "4a", 0.3611, 0.3432, 0.1688], ["H", "4a", 0.355, 0.0214, 0.0373], ["H", "4a", 0.3907, 0.1982, 0.2065], ["H", "4a", 0.4129, 0.143, 0.8153], ["H", "4a", 0.4432, 0.3487, 0.9368], ["H", "4a", 0.493, 0.2835, 0.3909], ["O", "4a", 0.051, 0.067, 0.079], ["O", "4a", 0.0499, 0.3503, 0.7161], ["O", "4a", 0.4155, 0.2667, 0.5715], ["O", "4a", 0.4361, 0.4397, 0.4156], ["O", "4a", 0.4938, 0.0083, 0.0669], ["N", "4a", 0.0468, 0.4519, 0.6665], ["N", "4a", 0.3319, 0.2774, 0.5667]], "relaxed_in": "r²SCAN+rVV10", "starting_structure": "a measured one from the Crystallography Open Database"}, "values": {"refractive_index_at_long_wavelengths": 1.75, "electronic_permittivity": 3.05, "refractive_index_at_589_nm": 1.8, "refractive_index_at_589_nm_by_polarisation": {"at 19° from c": 1.65, "along b": 1.82, "at 24° from a": 1.92}, "birefringence_at_long_wavelengths": 0.227, "birefringence_at_589_nm": 0.265, "abbe_number": null, "onset_of_direct_absorption_at_1_per_μm_eV": 2.5, "onset_above_band_gap_eV": 0.01, "onset_of_direct_absorption_at_10_per_μm_eV": 4.07, "direct_absorption_at_589_nm_per_μm": 0, "efficiency_of_an_ideal_solar_cell_0.5_μm_thick_by_direct_absorption_percent": 2.9}, "ground_state": {"method": "r²SCAN+rVV10", "program": "dft", "energy_above_hull_meV_per_atom": 329, "magnetic_order": "none"}, "notes_on_the_results": {"notes": ["Every transition is moved up by 0.94 eV, which makes the least direct gap 2.49 eV, as in HSE06. That is also its band gap.", "The transition across r²SCAN+rVV10's least direct gap, at a point near k = (1, 0, −0.27), is forbidden or nearly so: its Kane energy 2|p|²/m is under 0.01 eV. The first transition at that point whose mean Kane energy is 1 eV or more lies 2.99 eV higher.", "Some polarisation reaches 1 per μm at 2.49 eV, but from 2.59 to 3.73 eV none does, and only at 3.77 eV do they all. The first polarisation lies along b and the last at 36° from c, 90° apart. In between, the strongest absorption falls back to 0.00 per μm, at 2.96 eV.", "Up to 9 eV, the mean ε₂, smoothed by 0.1 eV, has peaks of 2.2 at 4.2 eV, 2.9 at 5.5 eV, 3.5 at 6.7 eV and 1.1 at 8.1 eV.", "The mean index rises by 0.0215 from 656 to 486 nm, for an Abbe number of 37.2, which doesn't count, since the crystal absorbs at or near those wavelengths.", "Sunlight (AM1.5G) offers 6.3 mA/cm² above the band gap of 2.49 eV, of which a film 500 nm thick on a mirror, with no reflection at its front, absorbs 1.5. With only the radiative loss of a perfect absorber with that gap, a film's efficiency would be 2.9%.", "A weaker band lies below the main absorption, and the onset at 1 per μm may be either's.", "The remaining notes are on the crystal's structure and ground state.", "Its volume ends 6% smaller than in the measured structure from which it began. The calculation leaves out thermal and zero-point expansion.", "In our tests on crystals of molecules, so narrow a gap in r²SCAN+rVV10 was typically 25 to 40% narrower than HSE06's, which may itself be too narrow."]}, "run_times": {"this_property": ["HSE06 single point with band energies (80 atoms, 12 k-points, bands at 6 k-points): 71 s on 32 vCPUs (Intel Xeon).", "r²SCAN+rVV10 single point with independent-particle optics (80 atoms, 24 k-points, 12-point k-mesh for the optics, 310 bands, k·p interpolation between the k-points): 1.7 min on 16 vCPUs (Intel Xeon).", "r²SCAN+rVV10 single point with independent-particle optics (80 atoms, 24 k-points, 1 k-point for the optics, 102 empty bands): 86 s on 16 vCPUs (Intel Xeon).", "Together these used 89 vCPU-minutes."]}}